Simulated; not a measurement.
{"formula": "LaMnAsO", "space_group": "P4/nmm", "property": "surface energy and band edges", "of": {"face": "(0 0 1)", "terminations": ["La, with 2 O at 1.20 Å beneath it as cut", "As, with 2 Mn at 1.50 Å beneath it as cut"]}, "method": {"name": "r²SCAN on a slab", "program": "dft"}, "notes": ["The cut breaks 23.6 La–As (3.44 Å) bonds per nm², for the two new faces together.", "The slab's two sides differ, so its energy and stress are their means, and any pair of numbers is in the order of the terminations.", "The slab is bare and stoichiometric. A learned potential (PET-OMat) chose its cut.", "The remaining notes are on the crystal's structure and ground state.", "r²SCAN can choose the wrong magnetic order, or give one to a crystal that really has none."], "caution": "Some of these results are doubtful; see the notes after them.", "structure": {"origin_choice": 2, "cell": {"a": 4.118, "c": 9.075}, "sites": [["La", "2c", 0.25, 0.25, 0.3675], ["Mn", "2a", 0.75, 0.25, 0], ["As", "2c", 0.25, 0.25, 0.835], ["O", "2b", 0.75, 0.25, 0.5]], "relaxed_in": "r²SCAN", "starting_structure": "a calculated one from the Open Quantum Materials Database", "slab": {"atoms": 24, "thickness_A": 27.2, "surface_cell": {"a": 4.12, "b": 4.12, "gamma": 90.0}}}, "values": {"mean_surface_energy_J_per_m2": null, "ionisation_energy_eV": null, "electron_affinity_eV": null}, "ground_state": {"method": "r²SCAN", "program": "dft", "energy_above_hull_meV_per_atom": 0, "magnetic_order": "antiferromagnetic"}, "notes_on_the_results": {"notes": ["As cut, the slab has an electric field inside, from a polar cut or from charge that passes between its sides, and it wasn't relaxed. Another termination of this face needn't have one. Such a field tilts a slab's levels, and makes its energy depend on its thickness. So its figures are unreliable, and none is given as a value.", "The remaining notes are on the crystal's structure and ground state.", "Without a U, the gap in r²SCAN of a compound with moments on an open d shell can be several times too narrow."], "on_the_method": {"known_error": "None applies, since it gives no value."}}, "run_times": {"this_property": ["The learned potential PET-OMat, first guess at the structure, which DFT may not use (8 atoms): 10 s on 4 vCPUs (AMD EPYC).", "The learned potential PET-OMat, screening and relaxations of candidate slabs, 5 runs (at most 96 atoms): from 22 s (1 face) to 2.6 min (13 faces) on 16 vCPUs (AMD EPYC), summing to 4.8 min.", "r²SCAN single point, 10 runs (spin-polarised): from 28 s (32 atoms, 21 k-points, cell with vacuum) to 2.5 min (40 atoms, 28 k-points, cell with vacuum) on 16 vCPUs, summing to 12 min.", "r²SCAN single point, 7 runs (spin-polarised): from 13 s (8 atoms, 75 k-points) to 1.7 min (24 atoms, 8 k-points, cell with vacuum) on 4 vCPUs (Intel Xeon), summing to 5.2 min.", "r²SCAN relaxation in a fixed cell, 6 runs (spin-polarised, cell with vacuum): from 23 s (24 atoms, 8 k-points, 7 steps) to 2.3 min (40 atoms, 18 k-points, 7 steps) on 16 vCPUs, summing to 8.6 min.", "r²SCAN single point with band energies, 3 runs (bands at 21 k-points, spin-polarised, cell with vacuum): from 3.0 min (40 atoms, 28 k-points) to 4.8 min (48 atoms, 21 k-points) on 16 vCPUs (Intel Xeon), summing to 11 min.", "r²SCAN single point with band energies (8 atoms, 75 k-points, bands at 1 k-point, spin-polarised): 13 s on 4 vCPUs (Intel Xeon).", "HSE06 single point with band energies (8 atoms, 75 k-points, bands at 4 k-points, spin-polarised): 16 s on 16 vCPUs (AMD EPYC).", "HSE06 single point, 3 runs (8 k-points, spin-polarised, cell with vacuum): from 2.4 min to 3.2 min (both of those: 24 atoms) on 16 vCPUs, summing to 8.1 min.", "Together these used 12 vCPU-hours.", "These runs were for 4 cuts of its faces together."]}}